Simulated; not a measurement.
{"formula": "Ir5BeGa4", "space_group": "P4/mmm", "property": "electric field gradients and quadrupole couplings", "method": {"name": "r²SCAN", "program": "dft", "known_error": "These runs use's own PAW data, which differ from the ground state's."}, "notes": ["The gradients are for atoms at rest. Vzz is the tensor's principal value of largest size. A coupling is the size of eQVzz/h, for the isotope's tabulated quadrupole moment Q (Stone, IAEA, INDC(NDS)-0833, 2021). A site's number counts its element's sites in the structure's order.", "Spin–orbit coupling is left out, which can move the gradients at and beside Ir. In our tests it moved some heavy elements' by next to nothing, and Bi's in Bi₂Se₃ by over half."], "caution": "Some of these results are doubtful; see the notes after them.", "structure": {"cell": {"a": 2.979, "c": 14.926}, "sites": [["Ir", "1a", 0, 0, 0], ["Ir", "2g", 0, 0, 0.2047], ["Ir", "2g", 0, 0, 0.4087], ["Be", "1d", 0.5, 0.5, 0.5], ["Ga", "2h", 0.5, 0.5, 0.1034], ["Ga", "2h", 0.5, 0.5, 0.311]], "relaxed_in": "r²SCAN", "starting_structure": "a calculated one from the Alexandria database"}, "values": {"sites": {"Ir1": {"Vzz_1e21_V_per_m2": 5.22, "asymmetry": 0.0, "Vzz_axis": "along c", "isotope": "191Ir", "quadrupole_coupling_size_MHz": 103, "highest_NQR_line_MHz": 51.5}, "Ir2": {"Vzz_1e21_V_per_m2": 3.88, "asymmetry": 0.0, "Vzz_axis": "along c", "isotope": "191Ir", "quadrupole_coupling_size_MHz": 76.5, "highest_NQR_line_MHz": 38.3}, "Ir3": {"Vzz_1e21_V_per_m2": -3.16, "asymmetry": 0.0, "Vzz_axis": "along c (towards a neighbouring Ir)", "isotope": "191Ir", "quadrupole_coupling_size_MHz": 62.3, "highest_NQR_line_MHz": 31.1}, "Be": {"Vzz_1e21_V_per_m2": 0.04}, "Ga1": {"Vzz_1e21_V_per_m2": -0.1, "asymmetry": 0.0, "isotope": "69Ga", "quadrupole_coupling_size_MHz": 0.422, "highest_NQR_line_MHz": 0.211}, "Ga2": {"Vzz_1e21_V_per_m2": -0.28, "asymmetry": 0.0, "isotope": "69Ga", "quadrupole_coupling_size_MHz": 1.17, "highest_NQR_line_MHz": 0.585}}}, "ground_state": {"method": "r²SCAN", "program": "dft", "energy_above_hull_meV_per_atom": 2, "magnetic_order": "none"}, "notes_on_the_results": {"notes": ["By Löwdin's projections in the DFT code, Ir1's d orbitals hold 8.14 electrons, and dxy + dx²−y² − (dxz + dyz)/2 − dz² is +0.01, with z along the axis of Vzz; Ir2's d orbitals hold 8.14 electrons, and dxy + dx²−y² − (dxz + dyz)/2 − dz² is +0.01, with z along the axis of Vzz; Ir3's d orbitals hold 8.06 electrons, and dxy + dx²−y² − (dxz + dyz)/2 − dz² is −0.01, with z along the axis of Vzz. These counts move charge from anions to cations, so they compare only between sites with like neighbours, and to about 0.03 electron. A positive imbalance makes Vzz more positive, but uneven p orbitals, which aren't counted, often outweigh it.", "The gradient at Ir1, Ir2 and Ir3 is less sure than the known error says.", "At Be, Ga1 and Ga2, a coarser mesh of k-points may change the gradient by up to a quarter, or by 0.04 × 10²¹ V/m² where it is small.", "At Be the asymmetry comes out as 0.00, and 9Be's coupling and highest NQR line as 0.047 and 0.023 MHz. Only Vzz is given as a value, and it shows only that the gradient is near zero, since in a metal so small a one may be mostly the k-mesh's noise."]}, "run_times": {"this_property": ["r²SCAN single point with electric field gradients (10 atoms, 2,888 k-points): 93 s on 4 vCPUs (Intel Xeon).", "r²SCAN single point with electric field gradients on a coarser k-mesh as a check (10 atoms, 1,350 k-points): 33 s on 4 vCPUs (Intel Xeon).", "r²SCAN single point (10 atoms, 676 k-points): 22 s on 4 vCPUs (Intel Xeon).", "Together these used 9.9 vCPU-minutes."]}}